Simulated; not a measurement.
{"formula": "Tl3NbSe4", "space_group": "I-43m", "property": "surface energy and band edges", "of": {"face": "(3 1 0)", "terminations": ["Se, with 2 Tl at 0.52 Å, Se at 0.88 Å and TlNb at 1.76 Å beneath it as cut", "Se, with Se at 0.88 Å and TlNb at 1.76 Å beneath it as cut"]}, "method": {"name": "r²SCAN+rVV10 on a slab", "program": "dft"}, "notes": ["The cut isn't flat, but goes round some atoms.", "The cut breaks 8.2 Tl–Se (3.21 Å) bonds per nm², besides 14.3 Tl–Se (3.85 Å) contacts, for the two new faces together.", "The slab's two sides differ, so its energy and stress are their means, and any pair of numbers is in the order of the terminations.", "The slab is bare and stoichiometric. A learned potential (PET-OMat) chose its cut.", "The values leave out spin–orbit coupling.", "The remaining notes are on the crystal's structure and ground state.", "The gap in r²SCAN+rVV10 is typically 20 to 30% too narrow, by our tests.", "With spin–orbit coupling a gap in r²SCAN+rVV10 is usually too narrow, so it needn't be nearer the real one than the gap without."], "caution": "Some of these results are doubtful; see the notes after them.", "values": {"mean_surface_energy_J_per_m2": null, "ionisation_energy_eV": null, "electron_affinity_eV": null}, "structure": {"cell": {"a": 7.858}, "sites": [["Tl", "6b", 0, 0.5, 0.5], ["Nb", "2a", 0, 0, 0], ["Se", "8c", 0.1768, 0.1768, 0.1768]], "relaxed_in": "r²SCAN+rVV10", "starting_structure": "a calculated one from the Materials Project", "slab": {"atoms": 64, "thickness_A": 19.9, "surface_cell": {"a": 7.86, "b": 13.03, "gamma": 107.5}}}, "ground_state": {"method": "r²SCAN+rVV10", "program": "dft", "energy_above_hull_meV_per_atom": 0, "magnetic_order": "none"}, "notes_on_the_results": {"notes": ["As cut, the slab has an electric field inside, from a polar cut or from charge that passes between its sides, and it wasn't relaxed. Another termination of this face needn't have one. Such a field tilts a slab's levels, and makes its energy depend on its thickness. So its figures are unreliable, and none is given as a value."], "on_the_method": {"known_error": "None applies, since it gives no value."}}, "run_times": {"this_property": ["The learned potential PET-OMat, first guess at the structure, which DFT may not use (8 atoms): 7 s on 4 vCPUs (Intel Xeon).", "The learned potential PET-OMat, screening and relaxations of candidate slabs, 4 runs (at most 128 atoms): from 60 s (1 face) to 3.0 min (8 faces) on 16 vCPUs (AMD EPYC), summing to 8.0 min.", "r²SCAN+rVV10 relaxation in a fixed cell, 2 runs (24 atoms, 9 k-points, cell with vacuum, 5 steps): 26 s to 2.2 min each on 4 vCPUs (Intel Xeon).", "r²SCAN+rVV10 single point, 4 runs: from 9 s (8 atoms, 45 k-points) to 37 s (24 atoms, 9 k-points, cell with vacuum) on 4 vCPUs, summing to 90 s.", "r²SCAN+rVV10 relaxation in a fixed cell, 4 runs (cell with vacuum): from 15 s (40 atoms, 4 k-points, 6 steps) to 61 s (64 atoms, 4 k-points, 7 steps) on 16 vCPUs, summing to 2.5 min.", "r²SCAN+rVV10 single point, 8 runs (cell with vacuum): from 6 s (40 atoms, 4 k-points) to 4.9 min (64 atoms, 35 k-points) on 16 vCPUs, summing to 7.2 min.", "r²SCAN+rVV10 single point, 5 runs: from 13 s (8 atoms, 60 k-points) to 3.5 min (8 atoms, 945 k-points) on 4 vCPUs (Intel Xeon), summing to 4.8 min.", "r²SCAN+rVV10 single point with band energies, 3 runs (cell with vacuum): from 46 s (40 atoms, 9 k-points, bands at 10 k-points) to 1.9 min (64 atoms, 4 k-points, bands at 6 k-points) on 16 vCPUs (Intel Xeon), summing to 3.9 min.", "r²SCAN+rVV10 single point with band energies, 2 runs (8 atoms, bands at 1 k-point): 7 s (3×3×3 k-mesh) and 8 s (32 k-points) on 4 vCPUs (Intel Xeon).", "HSE06 single point (8 atoms, 32 k-points): 13 s on 16 vCPUs (Intel Xeon).", "HSE06 single point, 3 runs (4 k-points, cell with vacuum): from 19 s (24 atoms) to 54 s (40 atoms) on 16 vCPUs, summing to 1.7 min.", "Together these used 6.9 vCPU-hours.", "These runs were for 4 cuts of its faces together."]}}